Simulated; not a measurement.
{"formula": "Ti2RuIr", "space_group": "P4/mmm", "property": "Mössbauer parameters", "of": {"nucleus": "99Ru"}, "method": {"name": "r²SCAN", "program": "dft", "known_error": "In our tests its isomer shifts missed 11 measured ones by 0.06 mm/s on average, of a range of 1.9."}, "notes": ["The parameters are for atoms at rest. Velocities are for the γ ray of 89.4 keV. The coupling is eQVzz, for the excited level's tabulated quadrupole moment Q of +231 mb (Stone, IAEA, INDC(NDS)-0833, 2021).", "The isomer shift is against Ru metal, from the density at the nucleus by a straight line that is fitted to the measured shifts of 11 sites. Four of those are complex ions, which we calculated in salts of our own choice. We haven't compared this nucleus's calculated couplings with measured ones.", "Spin–orbit coupling is left out, which can move the gradients at and beside Ir. In our tests it moved some heavy elements' by next to nothing, and Bi's in Bi₂Se₃ by over half."], "structure": {"cell": {"a": 4.287, "c": 3.184}, "sites": [["Ti", "2e", 0, 0.5, 0.5], ["Ru", "1a", 0, 0, 0], ["Ir", "1c", 0.5, 0.5, 0]], "relaxed_in": "r²SCAN", "starting_structure": "a calculated one from the Open Quantum Materials Database"}, "values": {"sites": {"Ru": {"isomer_shift_mm_per_s": -0.04, "quadrupole_coupling_mm_per_s": 0.15, "Vzz_1e21_V_per_m2": 1.9, "asymmetry": 0, "Vzz_axis": "along c"}}}, "ground_state": {"method": "r²SCAN", "program": "dft", "energy_above_hull_meV_per_atom": 31, "magnetic_order": "none"}, "notes_on_the_results": {"notes": ["By Löwdin's projections, Ru's d orbitals hold 7.44 electrons, and dxy + dx²−y² − (dxz + dyz)/2 − dz² is −0.03, with z along the axis of Vzz. These counts move charge from anions to cations, so they compare only between sites with like neighbours, and to about 0.03 electron. A positive imbalance makes Vzz more positive, but uneven p orbitals, which aren't counted, often outweigh it.", "The remaining notes are on the crystal's structure and ground state.", "The crystal's relaxation began in space group Cmmm with 8 atoms in the primitive cell, and ended within 0.03 Å of the higher symmetry of space group P4/mmm."]}, "run_times": {"this_property": ["r²SCAN single point with electric field gradients (4 atoms, 16,900 k-points): 16 s on 16 vCPUs (AMD EPYC).", "r²SCAN single point with electric field gradients (4 atoms, 6,656 k-points): 28 s on 4 vCPUs (Intel Xeon).", "r²SCAN single point (4 atoms, 3,388 k-points): 19 s on 4 vCPUs (Intel Xeon).", "Together these used 7.4 vCPU-minutes."]}}